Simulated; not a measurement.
{"title": "The resistivity that dilute Mg adds to MoSi2", "method": "Plane-wave PAW DFT in our DFT code, at 570 eV with a Fermi–Dirac smearing of 0.1 eV. In a small cell of 81 sites, r²SCAN relaxed each defect from one or more shaken starts with no symmetry, and the lowest end was searched for lower electronic and magnetic states in each functional but LAK, which is run without spin, and only where r²SCAN finds no moment. A moment that gains under 0.01 eV is dropped. That form, and up to two within 0.2 eV of it, were then relaxed with their symmetry held in a large cell of 225 sites at the crystal's own lattice, which chose between them. The resistivity is that of a lone defect in the infinite metal, to all orders in the large cell's self-consistent potential (on 4×4×4 k-points), and is averaged over its equivalent sites and orientations. One at.% is one defect for each 100 of the crystal's atoms. PBEsol, RPBE and LAK take the same structure, scaled to their own volume of the crystal. It's the cold, dilute limit, with no phonons, clusters or Kondo effect, and with no spin–orbit coupling unless that is named.", "our tests": "In our r²SCAN tests on about ten symmetric defects in six good metals, a denser mesh or a smearing of 0.04 eV changed the resistivity by at most 2%, and a cell of half the size by at most 4% (or 5% for one very weak scatterer). On 28 impurities' places, about twice as many fresh starts of the same kinds found nothing lower by more than about 0.01 eV, but other kinds of start often did. The functionals' spread is no bound on the error. Where H, B, C, N, O, F, P, S, Cl or Ar stands for a host atom, it was also searched from farther off that site. That found a lower form or pair at about one site in five, as their records say. Other guests had that search only in a few roomy hosts. About 600 of the searched sites also had a wider search in VASP, which led to a still lower form or pair at about 4% of them, so some of the rest probably have one too.", "lab check": "This method passed its lab check on elemental metals. The main method differed from the measured residual resistivities of 67 solutes and vacancies, in 12 elemental metals, by 30% on average, where our limit for passing is 35%. The 6 vacancies were off by a factor of 1.6 on average (5 too high), and the 12 solutes in cobalt by a factor of 1.6 on average (11 too low). The worst was a magnetic solute, too low by a factor of 4.9 in r²SCAN, but within a quarter in three other functionals. The main method differed from 6 less certain values, among them Ru's only two, by a factor of 2.3 on average. We found no measurement for Rh, Ir or a compound.", "host": {"formula": "MoSi2", "structure": "C11b", "space group": "I4/mmm (139)", "a, b and c in r²SCAN, Å": [3.202, 3.202, 7.819]}, "defects": [{"defect": "Mg on the Mo site", "the added resistivity in the dilute limit, in µΩ·cm per at.%, as a mean over directions": {"r²SCAN": 137.0, "PBEsol": 131.0, "RPBE": 132.0, "LAK": 143.0}, "the methods' range, as % of their mean": 9, "that resistivity along each axis, in r²SCAN": {"a": 191.0, "c": 29.7}, "that resistivity from the small cell, in r²SCAN": {"relaxed": 175.0, "with the host's atoms left on their sites": 171.0}, "the relaxed defect, in r²SCAN": {"nearest atoms' distances from it, Å (and those of their sites in the perfect crystal)": ["2 Si at 2.67 (2.62)", "8 Si at 2.68 (2.60)", "4 Mo at 3.19 (3.20)"], "largest move of a host atom, Å": 0.09, "swelling of the crystal at a fixed number of sites, Å³, from the stress": 6.0, "Bader charge, e": 1.63, "host atoms' median Bader charges, e": {"Mo": 0.15, "Si": -0.08}}, "search": {"starts": 1}, "doubts": ["Some of these results are doubtful; see the notes after them."], "notes_on_the_results": {"doubts": ["Defects add very much in this crystal, as they do in semimetals. The value is only the slope at vanishing concentration, with the pure, cold crystal's Fermi level. A whole at.% would shift and blur the bands, and may add far less, as it may at room temperature.", "The small cell's value is 28% higher, so the large one's may not have converged.", "In r²SCAN, PBEsol, RPBE and LAK the program warns that the defect's disturbance fills the supercell."]}}, {"defect": "Mg on the Si site", "the added resistivity in the dilute limit, in µΩ·cm per at.%, as a mean over directions": {"r²SCAN": 58.2, "PBEsol": 43.6, "RPBE": 48.2, "LAK": 81.3}, "the methods' range, as % of their mean": 65, "that resistivity along each axis, in r²SCAN": {"a": 59.0, "c": 56.4}, "that resistivity from the small cell, in r²SCAN": {"relaxed": 99.8, "with the host's atoms left on their sites": 114.0}, "the relaxed defect, in r²SCAN": {"nearest atoms' distances from it, Å (and those of their sites in the perfect crystal)": ["1 Si at 2.59 (2.61)", "4 Si at 2.62 (2.61)", "1 Mo at 2.67 (2.59)", "4 Mo at 2.70 (2.62)", "4 Si at 3.15 (3.20)"], "largest move of a host atom, Å": 0.09, "swelling of the crystal at a fixed number of sites, Å³, from the stress": 5.2, "Bader charge, e": 1.58, "host atoms' median Bader charges, e": {"Mo": 0.15, "Si": -0.08}}, "search": {"starts": 1}, "doubts": ["Some of these results are doubtful; see the notes after them."], "notes_on_the_results": {"doubts": ["Defects add very much in this crystal, as they do in semimetals. The value is only the slope at vanishing concentration, with the pure, cold crystal's Fermi level. A whole at.% would shift and blur the bands, and may add far less, as it may at room temperature.", "The small cell's value is 71% higher, so the large one's may not have converged.", "In r²SCAN, PBEsol, RPBE and LAK the program warns that the defect's disturbance fills the supercell."]}}], "where it sits": {"about": "Each place's energy over the lowest one's, in eV, with any host atom that it replaces returned to the crystal. Vibrations are left out, and this doesn't say how much dissolves. The energies depend on the host's chemical potentials, and are given at the two outer bounds, where one of its own point defects costs nothing. A compound that forms a second phase first can stop an eV or more short of either. A functional is left out if those defects lack it, or if in it they would form by themselves. A place that is lowest at both bounds is lowest at any composition, and otherwise these don't settle it.", "at the bound that is rich in Mo": {"on the Mo site": {"r²SCAN": 5.94, "PBEsol": 5.72, "RPBE": 5.43}, "on the Si site": {"r²SCAN": 0.0, "PBEsol": 0.0, "RPBE": 0.0}}, "at the bound that is rich in Si": {"on the Mo site": {"r²SCAN": 0.0, "PBEsol": 0.0, "RPBE": 0.0}, "on the Si site": {"r²SCAN": 2.91, "PBEsol": 2.91, "RPBE": 2.61}}, "halfway between those": {"on the Mo site": {"r²SCAN": 1.52, "PBEsol": 1.41, "RPBE": 1.41}, "on the Si site": {"r²SCAN": 0.0, "PBEsol": 0.0, "RPBE": 0.0}}}, "series": ["The resistivity of Mg in place of an atom in conductors for wiring (those whose own defects typically add over 60 µΩ·cm per at.%)", "The resistivity of foreign atoms on the Mo site of MoSi2", "The resistivity of foreign atoms on the Si site of MoSi2"], "structures, in r²SCAN": {"crystal": {"primitive vectors, Å": [[0.0, -3.2017, 0.0], [-3.2017, 0.0, 0.0], [1.6009, -1.6009, -3.9094]], "atoms, Å": ["Mo 0 0 0", "Si -1.6009 -1.6009 -1.288", "Si 0 -3.2017 -2.6215"], "supercell, in primitive vectors": [[0, 5, 0], [-5, 0, 0], [-4, 4, 3]]}, "Mg on the Mo site": {"place in the crystal, Å": [0.0, 0.0, 0.0], "nearest atoms, from there": ["Mg 0 0 0", "Si 0 0 2.672", "Si 0 0 -2.672", "Si 1.66 1.66 1.302", "Si -1.66 1.66 1.302", "Si 1.66 -1.66 1.302", "Si -1.66 -1.66 1.302", "Si -1.66 1.66 -1.302", "Si 1.66 1.66 -1.302", "Si -1.66 -1.66 -1.302", "Si 1.66 -1.66 -1.302", "Mo 0 -3.187 0", "Mo 0 3.187 0", "Mo -3.187 0 0", "Mo 3.187 0 0", "Si 0 3.205 2.622", "Si -3.205 0 2.622", "Si 3.205 0 2.622", "Si 0 -3.205 2.622", "Si 0 3.205 -2.622", "Si -3.205 0 -2.622", "Si 3.205 0 -2.622", "Si 0 -3.205 -2.622"]}, "Mg on the Si site": {"place in the crystal, Å": [-1.601, -1.601, -1.288], "nearest atoms, from there": ["Mg 0 0 -0.032", "Si 0 0 2.556", "Si 1.603 1.603 -1.354", "Si -1.603 1.603 -1.354", "Si 1.603 -1.603 -1.354", "Si -1.603 -1.603 -1.354", "Mo 1.649 -1.649 1.338", "Mo -1.649 -1.649 1.338", "Mo 1.649 1.649 1.338", "Mo -1.649 1.649 1.338", "Mo 0 0 -2.707", "Si 0 -3.154 0.008", "Si 0 3.154 0.008", "Si -3.154 0 0.008", "Si 3.154 0 0.008", "Si 0 3.202 2.586", "Si 3.202 0 2.586", "Si -3.202 0 2.586", "Si 0 -3.202 2.586", "Mo 0 3.215 -2.634", "Mo -3.215 0 -2.634", "Mo 3.215 0 -2.634", "Mo 0 -3.215 -2.634", "Si 1.6 1.6 3.914", "Si -1.6 1.6 3.914", "Si 1.6 -1.6 3.914", "Si -1.6 -1.6 3.914"]}}, "run_times": ["r²SCAN relaxation of the perfect crystal in our DFT code (3 atoms): 12 s on 8 vCPUs (AMD EPYC).", "r²SCAN relaxations from several starts, without symmetry, in our DFT code, 2 runs (81 atoms): 331 to 624 s each on 16 vCPUs (AMD EPYC, Intel Xeon).", "r²SCAN search for lower electronic states in our DFT code, 2 runs (81 atoms): 483 to 593 s each on 16 vCPUs (AMD EPYC 9755, Intel Xeon 6975P-C).", "PBEsol stresses of the perfect crystal, for its volume, in our DFT code (3 atoms): 15 s on 8 vCPUs (AMD EPYC).", "PBEsol search for lower electronic states in our DFT code, 2 runs (81 atoms): 106 to 119 s each on 16 vCPUs (AMD EPYC).", "RPBE stresses of the perfect crystal, for its volume, in our DFT code (3 atoms): 17 s on 8 vCPUs (AMD EPYC).", "RPBE search for lower electronic states in our DFT code, 2 runs (81 atoms): 124 to 154 s each on 16 vCPUs (AMD EPYC 9R45, Intel Xeon).", "r²SCAN relaxation in our DFT code, 2 runs (225 atoms): 96 to 280 s each on 16 vCPUs (AMD EPYC, Intel Xeon 6975P-C).", "r²SCAN residual resistivity in our DFT code, 5 runs (81 to 225 atoms): 96 to 543 s each on 16 vCPUs (AMD EPYC, Intel Xeon, Intel Xeon 6975P-C).", "PBEsol residual resistivity in our DFT code, 2 runs (225 atoms): 466 to 660 s each on 16 vCPUs (AMD EPYC 9755, Intel Xeon).", "RPBE residual resistivity in our DFT code (225 atoms): 249 s on 16 vCPUs (AMD EPYC).", "LAK stresses of the perfect crystal, for its volume, in our DFT code (3 atoms): 19 s on 8 vCPUs (AMD EPYC).", "LAK residual resistivity in our DFT code, 2 runs (225 atoms): 374 to 498 s each on 16 vCPUs (AMD EPYC, Intel Xeon 6975P-C).", "r²SCAN single point on the perfect supercell in our DFT code, 2 runs (81 to 225 atoms): 13 to 53 s each on 16 vCPUs (AMD EPYC).", "PBEsol single point on the perfect supercell in our DFT code (225 atoms): 41 s on 16 vCPUs (AMD EPYC).", "RPBE single point on the perfect supercell in our DFT code (225 atoms): 43 s on 16 vCPUs (AMD EPYC).", "r²SCAN stresses of the perfect crystal, for its volume, in our DFT code (3 atoms): 15 s on 8 vCPUs (AMD EPYC).", "r²SCAN residual resistivity in our DFT code, in which at least one calculation stopped for want of memory: 580 s on 16 vCPUs (AMD EPYC).", "r²SCAN residual resistivity in our DFT code (225 atoms): 47 s on one H100.", "RPBE residual resistivity in our DFT code, in which at least one calculation stopped for want of memory: 318 s on 16 vCPUs (Intel Xeon).", "RPBE residual resistivity in our DFT code (225 atoms): 30 s on one H100."]}